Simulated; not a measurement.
{"material": "P4/mmm CuAu(101) on Im-3m Ta(110)", "family": "joints between two conductors", "design": {"substrate": "Ta", "film": "CuAu", "fit": 1}, "method": "One abrupt interface between two stoichiometric slabs in vacuum, at 0 K, with the film strained to the substrate. Indices are on the axes of each space group's standard setting. Each crystal was relaxed beforehand in r²SCAN+rVV10 in VASP. The learned potential PET-MAD ranked its faces and endings, and with D3 chose the arrangement, and but for magnetic metals and some other magnets set the film's thinning and inner displacements and each slab's far face, which DFT holds as they are. r²SCAN+rVV10 in our DFT code (PAW, 480 eV, dipole correction) relaxed up to 6 Å on each side of the interface, and the same atoms of each slab alone, for up to three pairs of endings. The values are those of the pair with the highest work of separation less the cost of its two cuts, which is the potential's less what the bare slabs gain in DFT.", "check_against_measurements": {"summary": "The works were compared with published values for 30 pairs. The 6 pairs of solid elements, whose values rest on estimated surface energies, were 0.27 J/m² off (root mean square), but the 24 of a metal on a carbide, nitride or boride, mostly measured as liquid drops and then raised by 28% (the median by which the solid metals' calculated surface energies exceed their liquids' measured surface tensions), were 1.3 J/m² too high on average, and their differences hardly beat predicting none (1.15 against 1.26 J/m²). The work functions of 41 faces, nearly all of elements, were 0.31 eV off, and 0.11 eV too low on average. Works between other compounds, and the distance, are unchecked. About a fifth of the library was added after this comparison: most of its magnets, ordered alloys and semimetals, every crystal of over 24 atoms, and those with Pr, Nd or a noble gas.", "properties": {"work of separation": {"bar": "missed, with an error in a change of 1.18 J/m², against a bar of 0.45 and 1.44 for predicting no change", "least_change_taken_as_resolved": "1.45 J/m²"}, "contact potential": {"bar": "missed, with an error in a change of 0.41 eV, against a bar of 0.30 and 0.82 for predicting no change", "least_change_taken_as_resolved": "0.45 eV"}}}, "warnings": ["Nothing tests how far the two crystals would react in time, or whether this interface could be grown. Other faces, endings or oxygen contents can give very different values."], "caution": "Some of these results are doubtful; see the notes after them.", "substrate": {"formula": "Ta", "space_group": "Im-3m", "face": "(110)", "cells_in_the_ending": 1, "outer_planes_before_relaxing": "Ta, Ta at 2.3 Å", "bare_work_function_eV": 4.95}, "film": {"formula": "CuAu", "space_group": "P4/mmm", "face": "(101)", "cells_in_the_ending": 1, "outer_planes_before_relaxing": "CuAu, CuAu at 2.2 Å", "on_the_relaxed_bare_face": "each element's outermost atom lies at a depth of 0.0 Å for Au and 0.1 Å for Cu", "note": "The lattice lengths are the unstrained crystal's, and the bare levels the strained film's.", "bare_work_function_eV": 4.95}, "fit": "4 cells of CuAu(101) on 7 of Ta(110), with [1-1-1] along [1-13], in 53.7 Å² and 83 atoms; the film is strained by +2.3% and +0.9% in the plane and −1.4% along its normal", "values": {"work_of_separation_J_per_m2": 4.04, "shortest_distance_across_A": 2.62, "contact_potential_eV": -0.0}, "standard_errors": {}, "definitions": {"work_of_separation_J_per_m2": "The energy to part the interface into two relaxed slabs, with the film still strained.", "shortest_distance_across_A": "The shortest distance between an atom of the substrate and one of the film.", "contact_potential_eV": "The film's work function less the substrate's, on the bare faces that join."}, "search": ["the learned potential PET-MAD, with D3's dispersion, relaxed 32 placings, and has a work of separation of 4.22 J/m² for this one", "CuAu ends, before relaxing and in one cell of its face, in CuAu, CuAu at 2.2 Å", "CuAu's (101) is (111) on the fcc-like axes that are often used for it"], "other_endings": [], "bonding": "shortest distance across 2.62 Å (Cu–Ta, the film's atom first); contacts within 1.17 times their covalent radii and 0.7 Å of both atoms' shortest: Cu–Ta 24.2 per nm² at 2.62–3.32 Å, Au–Ta 22.3 per nm² at 2.65–3.19 Å", "structure": {"cell_A": [[0.951, 5.379, 0.0], [-9.509, 2.69, 0.0], [0.0, 0.0, 35.84]], "symbols": "Ta Ta Ta Ta Ta Ta Ta Ta Ta Ta Ta Ta Ta Ta Ta Ta Ta Ta Ta Ta Ta Ta Ta Ta Ta Ta Ta Ta Ta Ta Ta Ta Ta Ta Ta Cu Au Cu Au Cu Au Cu Au Cu Au Cu Au Cu Au Cu Au Cu Au Cu Au Cu Au Cu Au Cu Au Cu Au Cu Au Cu Au Cu Au Cu Au Cu Au Cu Au Cu Au Cu Au Cu Au Cu Au", "substrate_atoms": 35, "positions_from_the_learned_potential_A": [[-6.66, 2.69, 6.73], [-5.71, 4.03, 8.94], [-6.66, 2.69, 11.3], [-5.71, 4.04, 13.65], [-6.57, 2.78, 15.94], [-7.61, 5.38, 6.73], [-6.66, 6.72, 8.94], [-7.61, 5.38, 11.3], [-6.65, 6.74, 13.68], [-7.67, 5.46, 15.97], [-3.8, 2.69, 6.73], [-2.85, 4.03, 8.94], [-3.8, 2.69, 11.3], [-2.86, 4.01, 13.66], [-3.75, 2.6, 15.96], [-4.75, 5.38, 6.73], [-3.8, 6.72, 8.94], [-4.75, 5.38, 11.3], [-3.81, 6.7, 13.67], [-4.84, 5.29, 15.95], [-8.56, 8.07, 6.73], [-8.56, 4.03, 8.94], [0.0, 0.0, 11.3], [-8.55, 4.06, 13.66], [-9.49, 2.75, 15.91], [-0.95, 2.69, 6.73], [0.0, 4.03, 8.94], [-0.95, 2.69, 11.3], [0.01, 4.05, 13.65], [-0.95, 2.69, 15.94], [-1.9, 5.38, 6.73], [-1.9, 1.34, 8.94], [-1.9, 5.38, 11.3], [-1.91, 1.33, 13.65], [-1.92, 5.32, 15.9], [-7.13, 4.68, 29.03], [-0.26, 1.29, 29.11], [-8.92, 2.74, 26.92], [-8.44, 5.42, 26.88], [-7.63, 4.15, 24.73], [-0.74, 0.78, 24.73], [-8.51, 7.48, 22.55], [-9.03, 4.79, 22.54], [-8.12, 3.36, 20.39], [-0.32, 5.55, 20.37], [0.26, 4.23, 18.12], [0.27, 1.59, 18.23], [0.24, 4.01, 29.03], [-2.4, 3.3, 29.11], [-1.55, 2.06, 26.92], [-1.08, 4.75, 26.88], [-0.26, 3.47, 24.73], [-2.88, 2.8, 24.73], [-2.13, 1.46, 22.54], [-1.62, 4.16, 22.54], [-0.88, 2.85, 20.31], [-3.44, 2.27, 20.37], [-2.21, 1.15, 18.12], [-2.25, 3.81, 18.2], [-1.9, 6.03, 29.03], [-4.54, 5.32, 29.11], [-3.69, 4.08, 26.92], [-4.17, 1.39, 26.88], [-2.4, 5.49, 24.73], [-5.02, 4.82, 24.73], [-4.21, 3.49, 22.6], [-3.78, 6.2, 22.56], [-2.97, 4.99, 20.39], [-5.53, 4.32, 20.51], [-4.73, 3.51, 18.2], [-3.83, 6.31, 18.19], [-4.99, 2.66, 29.03], [-6.68, 7.34, 29.11], [-5.83, 6.1, 26.92], [-6.3, 3.41, 26.88], [-5.49, 2.13, 24.73], [-7.16, 6.84, 24.73], [-6.43, 5.56, 22.6], [-6.84, 2.84, 22.6], [-5.16, 6.97, 20.38], [-7.81, 6.08, 20.38], [-6.78, 4.53, 18.26], [-6.64, 7.15, 18.15]], "relaxed_positions_A": [[-6.66, 2.69, 6.73], [-5.71, 4.03, 8.94], [-6.66, 2.69, 11.3], [-5.7, 4.04, 13.6], [-6.56, 2.8, 15.91], [-7.61, 5.38, 6.73], [-6.66, 6.72, 8.94], [-7.61, 5.38, 11.3], [-6.65, 6.75, 13.63], [-7.66, 5.48, 15.94], [-3.8, 2.69, 6.73], [-2.85, 4.03, 8.94], [-3.8, 2.69, 11.3], [-2.86, 4.01, 13.6], [-3.76, 2.59, 15.92], [-4.75, 5.38, 6.73], [-3.8, 6.72, 8.94], [-4.75, 5.38, 11.3], [-3.81, 6.7, 13.63], [-4.84, 5.28, 15.93], [-8.56, 8.07, 6.73], [-8.56, 4.03, 8.94], [0.0, 0.0, 11.3], [-8.55, 4.06, 13.61], [-9.5, 2.75, 15.88], [-0.95, 2.69, 6.73], [0.0, 4.03, 8.94], [-0.95, 2.69, 11.3], [0.01, 4.04, 13.59], [-0.95, 2.69, 15.91], [-1.9, 5.38, 6.73], [-1.9, 1.34, 8.94], [-1.9, 5.38, 11.3], [-1.9, 1.34, 13.59], [-1.9, 5.32, 15.86], [-7.12, 4.71, 29.02], [-0.26, 1.31, 29.1], [-8.91, 2.77, 26.91], [-8.44, 5.45, 26.87], [-7.63, 4.18, 24.72], [-0.73, 0.81, 24.72], [-8.51, 7.47, 22.54], [-9.06, 4.77, 22.52], [-8.1, 3.33, 20.38], [-0.32, 5.56, 20.35], [0.28, 4.22, 18.1], [0.28, 1.56, 18.23], [0.25, 4.04, 29.02], [-2.4, 3.33, 29.1], [-1.54, 2.09, 26.91], [-1.07, 4.78, 26.87], [-0.26, 3.5, 24.72], [-2.87, 2.83, 24.72], [-2.15, 1.46, 22.54], [-1.61, 4.17, 22.53], [-0.9, 2.86, 20.31], [-3.46, 2.26, 20.35], [-2.23, 1.18, 18.09], [-2.24, 3.83, 18.19], [-1.89, 6.06, 29.02], [-4.54, 5.35, 29.1], [-3.68, 4.11, 26.91], [-4.16, 1.42, 26.87], [-2.4, 5.52, 24.72], [-5.01, 4.85, 24.72], [-4.21, 3.47, 22.6], [-3.8, 6.19, 22.54], [-2.97, 4.97, 20.4], [-5.53, 4.3, 20.52], [-4.72, 3.51, 18.19], [-3.86, 6.3, 18.19], [-4.98, 2.69, 29.02], [-6.68, 7.37, 29.1], [-5.82, 6.13, 26.91], [-6.3, 3.43, 26.87], [-5.49, 2.16, 24.72], [-7.15, 6.86, 24.72], [-6.45, 5.56, 22.6], [-6.85, 2.85, 22.6], [-5.17, 6.97, 20.39], [-7.82, 6.05, 20.36], [-6.76, 4.54, 18.25], [-6.62, 7.15, 18.14]], "largest_force_eV_per_A": 0.012}, "notes_on_the_results": {"warnings": ["The calculated cell of CuAu differs in shape from its measured one by over 5%, so the fit and the strains may not be the real crystal's."]}, "run_times": ["structure search with the learned potential PET-MAD and D3 (83 atoms): 132 s on 16 vCPUs (AMD EPYC).", "r²SCAN+rVV10 relaxation of a slab in our DFT code, 3 runs (35 to 83 atoms): 68 to 504 s each on 16 vCPUs (Intel Xeon).", "r²SCAN+rVV10 single point of a slab in our DFT code, 3 runs (35 to 83 atoms): 33 to 335 s each on 16 vCPUs (Intel Xeon)."]}